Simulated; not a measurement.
{"formula": "Hf5S8", "space_group": "C2/m", "property": "optical response and colour of a metal", "method": {"name": "r²SCAN", "program": "dft", "known_error": "In our tests on 21 metals, its reflectance near 633 nm missed the measured one by 4 percentage points in the median, but by 19 to 28 in copper, TiN and AuAl₂, and in an earlier test by 38 in VN."}, "notes": ["The spectrum is that of independent particles, without local fields or spin–orbit coupling. The free electrons' damping isn't calculated, but taken as 0.1 eV. The transitions between bands are smeared by 0.1 eV, and their lifetimes, which would smooth peaks and dips, are left out.", "A reflectance is a flat surface's at normal incidence, and the colour is that of its mirror reflection in daylight. They and ε are means over polarisations. The film is free-standing and has that mean ε, and the sunlight is AM1.5G. The sphere is far smaller than the wavelength, and a value for a range is a mean over photon energy. The dip is the lowest clear local minimum from 390 to 750 nm, and its place is only rough.", "The lowest plasmon is taken as the first energy at which ε₁ rises through zero with an ε₂ under 2, or under 5 if that zero is sharp. The strongest peak of energy loss can lie far higher. Over 8 eV ε₁ often grazes zero, so the plasmon can be many eV wide, and another zero could have counted. Its energy hasn't been tested against measurement."], "values": {"unscreened_plasma_energy_of_free_electrons_eV": 2.82, "least_unscreened_plasma_energy_over_polarisations_eV": 1.31, "polarisation_of_plasmon_and_onset": "in the direction in which the crystal conducts best", "lowest_plasmon_eV": 20.4, "interband_onset_eV": null, "reflectance_percent": {"450 nm": 23, "550 nm": 14, "633 nm": 27, "650 nm": 30}, "permittivity_at_633_nm": {"ε1": 0.62, "ε2": 4.2}, "dip_in_reflectance": {"wavelength_nm": 550, "reflectance_percent": 14}, "interband_ε2": {"0.5 eV": 17, "0.75 eV": 16, "1 eV": 12, "1.25 eV": 13, "1.5 eV": 9.5, "2 eV": 3.7, "3 eV": 4.8, "5 eV": 5.1}, "colour_CIELAB": {"L*": 48, "a*": 18, "b*": -10, "C*": 20}, "sunlight_absorbed_by_an_opaque_piece_percent": 64, "daylight_through_a_10_nm_film_percent": 74, "width_of_hyperbolic_range_eV": 0.0, "absorption_of_a_small_sphere_in_water_um2_per_um3": {"400 to 700 nm": 13, "700 to 1350 nm": 13}, "mean_interband_ε2_from_800_to_2500_nm": 14}, "structure": {"cell": {"a": 12.107, "b": 7.203, "c": 8.622, "beta": 133.84}, "sites": [["Hf", "2a", 0, 0, 0], ["Hf", "4h", 0, 0.2611, 0.5], ["Hf", "4i", 0.2586, 0, 0.0077], ["S", "4i", 0.0353, 0, 0.3305], ["S", "4i", 0.4574, 0, 0.6657], ["S", "8j", 0.2084, 0.2478, 0.1707]], "relaxed_in": "r²SCAN", "starting_structure": "a guess, made by putting other elements into another crystal's structure, and relaxing or resizing it with learned potentials"}, "ground_state": {"method": "r²SCAN", "program": "dft", "energy_above_hull_meV_per_atom": 29, "magnetic_order": "none"}, "notes_on_the_results": {"notes": ["The free electrons' plasma energy is 2.82 eV (3.5 perpendicular to the ab plane, 3.2 along b and 1.3 along a). The plasmon is given for light polarised in the direction in which the crystal conducts best. That polarisation's ε₁ first rises through zero at 1.98 eV, but with an ε₂ of 3.9 that is too damped to count as a plasmon. With such a loss a zero counts only if its width is under a fifth of its energy, and this one's width is 1.36 eV. The lowest zero that is sharp, or has little loss, is the plasmon at 20.40 eV.", "Up to 8 eV, the mean ε₂ of the transitions between bands has a local peak of 6.9 at 3.3 eV. For light polarised in the direction in which the crystal conducts best, the ε₂ of the transitions between bands is already over 1 at 0.3 eV, the lowest energy that is looked at, so no onset is given. A clear window, in which it stays under 1 just above the plasmon, is looked for only where the plasmon lies under 5 eV.", "At 633 nm, by axis, ε is −0.44 + 4.4i along b, −0.12 + 4.0i nearly perpendicular to the ab plane and 2.4 + 4.3i at 6° from a. Depending on the polarisation, the reflectance runs from 21 to 31%, a contrast of 10 points.", "Between 0.5 and 5 eV, a small sphere of it in water absorbs with its most prominent peak at 1.92 eV, where its cross-section for each volume is 26 μm² per μm³ and ε is −0.69 + 5.0i for the polarisation that absorbs most. The sphere's plasmon needs ε₁ near −3.5 and a small ε₂.", "From 0.3 eV, the lowest energy that is looked at, to 2.00 eV, ε₁ is negative for one polarisation and positive for another, and that is the widest of several such stretches. But to count as hyperbolic it has to be larger in size than ε₂ in both, and no such range is 0.05 eV wide. Within that stretch it comes nearest at 0.52 eV, where ε is −30 + 25i perpendicular to the ab plane and 15 + 16i along a.", "The remaining notes are on the crystal's structure and ground state.", "The crystal lies 29 meV per atom above another structure of this formula, one built by analogy with a form of InHf₄S₈, in space group R-3m."]}, "run_times": {"this_property": ["r²SCAN single point with independent-particle optics (13 atoms, 6×6×6 k-mesh, 103 empty bands): 85 min on 16 vCPUs (AMD EPYC)."]}}